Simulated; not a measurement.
{"formula": "GeSbSe", "space_group": "C2/m", "property": "dielectric response", "method": {"name": "r²SCAN perturbation theory for the field, and r²SCAN+rVV10 finite displacements for the vibrations, at 0 K", "program": "dft", "known_error": "In our tests against measurements, in r²SCAN, electronic permittivities of main-group and closed-shell compounds were typically 4% too high (65 crystals), and static ones under 20 were 4% off (85, mostly measured at room temperature)."}, "notes": ["The indices and the reflectance, at normal incidence, hold well below the gap and above the vibrations, and the polarisability is by Clausius and Mossotti's relation. A single permittivity is a mean over directions, and the single index and the reflectance follow from the mean electronic permittivity. The principal indices are listed lowest first, and the birefringence is their spread.", "Tensors have x along a and y in the plane of a and b, and a Born tensor is that of the atom at its site's listed position, with a row for each direction of the field.", "The listed frequencies are harmonic, at Γ and transverse, with each degenerate set given once. Stability away from Γ wasn't calculated.", "The values leave out spin–orbit coupling."], "caution": "Some of these results are doubtful; see the notes after them.", "values": {"static_permittivity": 15.0, "electronic_permittivity": 13.3, "ionic_permittivity": 1.74, "refractive_index": 3.64, "principal_refractive_indices": [3.275, 3.497, 4.11], "birefringence": 0.835, "reflectance_below_the_gap": 0.324, "electronic_polarisability_Å3_per_formula_unit": 16.3, "static_permittivity_tensor": [[11.4, 0, 0.1], [0, 18.9, 0], [0.1, 0, 14.7]], "electronic_permittivity_tensor": [[10.7, 0, 0.2], [0, 16.9, 0], [0.2, 0, 12.2]], "born_charges_e": [{"site": "Ge", "mean": 2.14, "tensor": [[1.0, 0, 0.05], [0, 2.28, 0], [-0.68, 0, 3.14]]}, {"site": "Sb", "mean": -0.5, "tensor": [[0.47, 0, 0.03], [0, -1.65, 0], [0.36, 0, -0.31]]}, {"site": "Se", "mean": -1.64, "tensor": [[-1.47, 0, -0.08], [0, -0.63, 0], [0.32, 0, -2.83]]}], "infrared_active_frequencies_cm-1": [56, 85, 150, 202, 253, 276], "permittivity_that_each_adds": [0.23, 0.14, 0.13, 0.45, 0.62, 0.16], "other_optical_frequencies_cm-1": [44, 55, 79, 106, 164, 188, 206, 235, 288], "highest_polar_longitudinal_frequency_cm-1": 284}, "structure": {"cell": {"a": 11.634, "b": 4.14, "c": 7.057, "beta": 91}, "sites": [["Ge", "4i", 0.0553, 0, 0.2965], ["Sb", "4i", 0.3859, 0, 0.9215], ["Se", "4i", 0.1418, 0, 0.6065]], "relaxed_in": "r²SCAN+rVV10", "starting_structure": "a calculated one from the Alexandria database"}, "ground_state": {"method": "r²SCAN+rVV10", "program": "dft", "energy_above_hull_meV_per_atom": 66, "magnetic_order": "none"}, "notes_on_the_results": {"notes": ["Light that passes straight through the layers has indices of 3.493 and 4.110, which differ by 0.617. The least direct gap is only 0.80 eV in r²SCAN+rVV10, whose gaps are usually too narrow, so the electronic permittivity and the figures that grow with it may be too large. In our tests r²SCAN's ε∞ was 7% above measurement in GaAs, but 29% in Cu₂O, whose band edge has d states.", "For a field straight across the layers the static permittivity is 11.4. Of the 1.74 that the ions add to the mean permittivity, 0.62 comes from the vibration at 253 cm⁻¹ (kinetic energy 70% Ge and 24% Se), 0.45 from that at 202 cm⁻¹ (66% Ge and 33% Sb) and 0.23 from that at 56 cm⁻¹ (71% Se and 22% Sb). The polar vibrations' mean frequency, weighted by what each adds and taken over inverse squares, is 119 cm⁻¹.", "The lowest optical vibration's kinetic energy is 87% Se, and the highest one's 69% Ge and 26% Se.", "With so narrow a gap the electronic permittivity can be far off.", "The structure's symmetry forbids piezoelectricity.", "The remaining notes are on the crystal's structure and ground state.", "Another structure of this formula, one built by analogy with a form of GeAsSe, in space group Pnna, lies 52 meV per atom below the crystal.", "In r²SCAN+rVV10, a gap as narrow as this crystal's is often half the real one, or less."]}, "run_times": {"this_property": ["r²SCAN+rVV10 finite-difference Γ-point phonons with their ground state (6 atoms, 144 k-points): 62 s on 16 vCPUs (Intel Xeon).", "r²SCAN DFPT permittivity and Born charges with their ground state (6 atoms, 144 k-points, 1,944-point k-mesh for the density and further k-points of its own for the field's response): 1.8 min on 16 vCPUs (Intel Xeon).", "Together these used 45 vCPU-minutes."]}}